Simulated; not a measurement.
{"formula": "Cs2PdH6", "space_group": "Fm-3m", "property": "relaxed structure and formation energy", "method": {"name": "r²SCAN", "program": "dft", "known_error": "On compounds other than oxides and halides in our tests, it missed measured formation enthalpies by 0.06 eV per atom and volumes by 1.6% on average. Its competing phases and elements may have used any of our builds. Put on one zero, their energies agreed within 0.13 meV per atom in nine of ten, but about one magnetic run in fifty ended in another state."}, "notes": ["A learned potential took the relaxation's first steps, and DFT finished it. No distortion of lower symmetry was looked for, except any that an order of spins or orbitals brings, so the crystal may be unstable against one.", "The hull is built from a list of measured and predicted phases of these elements, in the same method. Most of those were relaxed by a learned potential and then loosely by DFT, which in a few left the potential's cell as it was.", "In our tests the cohesive energies of 22 transition metals missed by 0.4 eV per atom on average, and a compound carries its elements' errors in proportion.", "The formation energy leaves out zero-point energy, which matters with so much hydrogen.", "The formation energy is relative to bcc Cs, fcc Pd (ferromagnetic in r²SCAN, unlike the real metal; the moments lower that metal by about 10 meV per Pd atom) and H₂ molecules.", "Our list of phases has no other structure of this formula, so none was compared.", "The gap in r²SCAN is typically 20 to 30% too narrow, by our tests."], "values": {"formation_energy_eV_per_atom": -0.289, "energy_above_hull_meV_per_atom": 0, "cohesive_energy_eV_per_atom": 2.45, "band_gap_eV": 3.75, "gap_is_direct": true, "least_direct_gap_eV": 3.75, "density_g_per_cm3": 3.45, "volume_Å3_per_atom": 20.25, "magnetic_order": "none", "dimensions_of_bonding": 3, "is_polar": false, "nearest_neighbours_Å": {"Pd–H": 1.63, "Cs–H": 3.24}, "neighbours": {"Cs": "12 H at 3.24 Å", "Pd": "6 H at 1.63 Å [PdH₆ octahedron]", "H": "1 Pd at 1.63 Å and 4 Cs at 3.24 Å"}, "shortest_distances_of_other_pairs_Å": {"Cs–Pd": 3.9}, "lowest_mixture_of_other_formulas": [{"formula": "Cs2PdH4", "space_group": "P4_2/mnm", "share_of_atoms": 0.778, "formation_energy_eV_per_atom": -0.352, "structure_is_from": "the Materials Project"}, {"formula": "H2", "share_of_atoms": 0.222}], "energy_above_that_mixture_meV_per_atom": -15}, "structure": {"cell": {"a": 8.999}, "sites": [["Cs", "8c", 0.25, 0.25, 0.25], ["Pd", "4a", 0, 0, 0], ["H", "24e", 0.1811, 0, 0]], "relaxed_in": "r²SCAN", "before_relaxation": {"source": "a calculated one, made by putting other elements into a structure from the Materials Project or the Crystallography Open Database and relaxing it with the learned potential PET-OMat", "space_group": "Fm-3m", "cell": {"a": 9.054}, "sites": [["Cs", "8c", 0.25, 0.25, 0.25], ["Pd", "4a", 0, 0, 0], ["H", "24e", 0.1814, 0, 0]]}}, "notes_on_the_results": {"notes": ["The relaxed crystal is itself among the listed phases, one built by analogy with a form of Cs₂PtH₆.", "No moments survive from a start with parallel spins.", "The band gap is direct, at X."]}, "run_times": {"relaxation_and_ground_state": ["The learned potential PET-MAD, first guess at the structure, which DFT may not use (9 atoms): 16 s on 4 vCPUs (AMD EPYC).", "r²SCAN single point, 2 runs (9 atoms): 5 s (6×6×6 k-mesh) and 6 s (4×4×4 k-mesh, spin-polarised) on 4 vCPUs (Intel Xeon 6975P-C).", "r²SCAN relaxation (9 atoms, 4×4×4 k-mesh, 4 steps): 3 s on 4 vCPUs (Intel Xeon 6975P-C).", "r²SCAN single point with band energies, 3 runs (9 atoms, 4×4×4 k-mesh): from 4 s (bands at 15 k-points) to 5 s (bands at 12 k-points) on 4 vCPUs, summing to 14 s.", "Together these used 2.9 vCPU-minutes."]}}